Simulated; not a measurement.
{"formula": "NbBr5", "space_group": "P-1", "property": "an insulator's optical gap, which is its quasiparticle gap less the exciton's binding", "method": {"name": "G₀W₀ with the Bethe–Salpeter equation, starting from the crystal as relaxed in r²SCAN+rVV10", "program": "dft", "as_run": ["Optical gap by G₀W₀ and the Bethe–Salpeter equation, in the DFT code, from r²SCAN's states on its structure from r²SCAN+rVV10. Spin–orbit coupling, phonons and the ions' screening are left out."], "by_quantity": ["optical gap: G₀W₀ and the Bethe–Salpeter equation, for the lowest exciton, which may be dark or indirect; estimated for the indirect exciton, with the direct one at 2.09 eV"], "in_general": "The lowest singlet exciton's binding energy is taken off G₀W₀'s gap from r²SCAN, which copper can make 1 eV too low. Spin–orbit coupling, phonons and the ions' screening are left out. The result missed 45 measured optical gaps above 3 eV by 0.4 eV on average, against HSE06's 0.8. It was 0.3 eV too high in d⁰ and f⁰ oxides under 5 eV, probably partly because our basis is incomplete, and averaged 0.3 too low above 5 eV. The DFT code calculates the quasiparticle levels and solves the equation. Our own scripts extrapolate both in k-points and basis, subtract the binding from the gap, and use the Wannier–Mott formula for an exciton that is too wide.", "caveats": ["No parameter was fitted to measurement, but r²SCAN is G₀W₀'s usual start here because it came nearest to measured gaps in tests, which may have included this crystal."]}, "notes": ["Optical gap by G₀W₀ and the Bethe–Salpeter equation, in the DFT code, from r²SCAN's states on its structure from r²SCAN+rVV10. Spin–orbit coupling, phonons and the ions' screening are left out."], "values": {"optical_gap_by_G₀W₀_and_the_Bethe–Salpeter_equation_in_eV": "2.01 (estimated for the indirect exciton, with the direct one at 2.09 eV)", "energy_of_the_lowest_direct_exciton_by_G₀W₀_and_the_Bethe–Salpeter_equation_in_eV": 2.09, "excess_of_the_least_direct_gap_over_the_band_gap_by_G₀W₀_before_the_exciton_in_eV": 0.08, "binding_energy_of_the_exciton_that_the_optical_gap_counts_in_eV": 0.96, "band_gap_by_G₀W₀_before_the_exciton_in_eV": 2.97, "is_found_to_have_a_dark_or_weak_lowest_exciton_with_no_bright_line_within_0.4_eV_(counted_as_no_if_its_brightness_isn't_calculated)": true}, "structure": {"cell": {"a": 6.485, "b": 7.067, "c": 9.614, "alpha": 108.93, "beta": 90.89, "gamma": 116.15}, "sites": [["Nb", "2i", 0.1073, 0.2225, 0.2236], ["Br", "2i", 0.0763, 0.8139, 0.5621], ["Br", "2i", 0.1236, 0.6156, 0.8516], ["Br", "2i", 0.2479, 0.1873, 0.9547], ["Br", "2i", 0.3105, 0.0051, 0.2484], ["Br", "2i", 0.4559, 0.5861, 0.3348]], "relaxed_in": "r²SCAN+rVV10", "starting_structure": "a measured one from the Crystallography Open Database"}, "notes_on_the_results": {"notes": ["Band gap by G₀W₀: 2.97 eV, indirect, from a point near k = (0.13, −0.09, 0) to a point near k = (0.29, 0.17, −0.33). The least direct gap is 3.05 eV, at a point near k = (0.14, −0.09, 0.03). Here k is in the reciprocal axes of the conventional cell.", "On r²SCAN's bands, all moved by one shift, the equation binds the lowest singlet exciton by 1.00 eV below the least direct gap, with an electronic permittivity of 4.50 in the random-phase approximation, after numerical corrections to the 0.99 and 0.99 eV that meshes of 24 and 60 k-points give. On G₀W₀'s own levels, by a run on a coarse mesh, that becomes 0.96 eV.", "The lowest singlet is dark, with an oscillator strength under 0.0001 per nm³. It sets the optical gap all the same, since it can still absorb a little, by itself or with a phonon. The first bright line lies about 407 meV above it.", "Optical gap: 2.01 eV, with a numerical error of about 0.06 eV. That is an estimate of the indirect exciton's energy. Only the direct exciton is calculated, which lies at 2.09 eV, and the indirect one is taken to be bound as strongly. A compact exciton gains less from an indirect gap, so the real edge may lie somewhat higher. Light makes an indirect exciton only with a phonon, so absorption begins weakly."], "on_the_method": {"caveats": ["Optical gap: 2.01 eV, with a numerical error of about 0.06 eV. That is an estimate of the indirect exciton's energy."], "uncertainty_of_the_calculation": {"optical gap": "0.06 eV"}}}, "run_times": {"this_calculation": ["G₀W₀@r²SCAN quasiparticle energies with their ground state, 3 runs (12 atoms): from 25 s (4 k-points, 883 bands, 100 eV screening cutoff) to 55 s (4 k-points, 996 bands, 105 eV screening cutoff) on 4 vCPUs (AMD EPYC), summing to 2.0 min.", "G₀W₀@r²SCAN quasiparticle energies with their ground state, 2 runs (12 atoms): 49 s (4 k-points, 1,867 bands, 165 eV screening cutoff) and 52 s (18 k-points, 883 bands, 100 eV screening cutoff) on 16 vCPUs.", "G₀W₀@r²SCAN quasiparticle energies with their ground state (12 atoms, 4 k-points, 3,597 bands, 260 eV screening cutoff): 78 s on 60 vCPUs (AMD EPYC).", "r²SCAN+rVV10 single point with band energies (12 atoms, 32 k-points, bands at 10 k-points): 8 s on 4 vCPUs (AMD EPYC).", "r²SCAN single point (12 atoms, 32 k-points): 10 s on 4 vCPUs (AMD EPYC).", "r²SCAN single point (12 atoms, 120 k-points): 6 s on 16 vCPUs (AMD EPYC).", "r²SCAN single point with band energies, 6 runs (12 atoms): from 4 s (32 k-points, bands at 31 k-points) to 10 s (120 k-points, bands at 1 k-point) on 16 vCPUs, summing to 44 s.", "r²SCAN DFPT permittivity and Born charges with their ground state (12 atoms, 80 k-points, 96-point k-mesh for the field's response in a reduced basis, 240-point k-mesh for the sum of the electric susceptibility): 1.7 min on 16 vCPUs (AMD EPYC).", "BSE@r²SCAN singlet and triplet excitons with their ground state and RPA screening, 5 runs (12 atoms): from 28 s (18 k-points, 21 valence and 8 conduction bands, 295 empty bands in the screening, 50 eV screening cutoff) to 5.1 min (18 k-points, 30 valence and 19 conduction bands, 963 empty bands in the screening, 110 eV screening cutoff) on 16 vCPUs, summing to 10 min.", "BSE@G₀W₀@r²SCAN singlet exciton with its quasiparticle energies and ground state (12 atoms, 24 k-points, 21 valence and 8 conduction bands, 835 empty bands in the screening, 100 eV screening cutoff): 22 min on 16 vCPUs (AMD EPYC).", "Together these used 11 vCPU-hours."]}}